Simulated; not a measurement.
{"material": "YRu2Si2", "structure_type": "ThCr2Si2 type", "space_group": "I4/mmm (139)", "method": "Plane-wave PAW DFT, on a perfect, fully ordered crystal. r²SCAN, PBEsol and RPBE each relaxed it at 0 K within its space group, and searched its primitive cell for a lower electronic or magnetic state. Each keeps its own lattice. The main method is r²SCAN, whose lattice and moments any further method takes, with no such search. Spin–orbit coupling is left out unless it's named. The linearised Boltzmann equation was solved with harmonic phonons and their couplings from density-functional perturbation theory. It leaves out thermal expansion, anharmonicity, defects, and scattering by other electrons or by spins. A mean resistivity is that of the mean conductivity. A mean free path is the Fermi surface's ρλ over the resistivity, unless it's weighted by the current.", "lab_check": "This method missed its lab check. At room temperature the main method differed from the measured phonon-limited resistivities of 10 compounds by a factor of 1.6 on average (7 too low). Studies of one compound can differ by 70%. It differed from 16 less certain values, most of which include defects' resistance, by a factor of 1.9 on average (15 too low).", "conventional_cell_by_method": {"r²SCAN": {"a_A": 4.1651, "c_A": 9.5392}, "PBEsol": {"a_A": 4.1348, "c_A": 9.5108}, "RPBE": {"a_A": 4.2009, "c_A": 9.6577}}, "primitive_cell_in_r²SCAN": {"vectors_A": [[-2.0825, 2.0825, 4.7696], [2.0825, -2.0825, 4.7696], [2.0825, 2.0825, -4.7696]], "fractional_sites": [["Y", 0.0, 0.0, 0.0], ["Si", 0.367, 0.367, 0.0], ["Si", 0.633, 0.633, 0.0], ["Ru", 0.25, 0.75, 0.5], ["Ru", 0.75, 0.25, 0.5]]}, "by_method": {"r²SCAN": {"resistivity_uohm_cm": {"295 K": {"along a": 18.5, "along c": 11.0, "mean": 15.1}, "373 K": {"along a": 24.2, "along c": 14.5, "mean": 19.8}, "673 K": {"along a": 46.0, "along c": 27.9, "mean": 37.9}}, "at_295_K": {"mean_free_path_nm": {"along a": 8.78, "along c": 9.0}, "current_weighted_mean_free_path_nm": {"along a": 9.24, "along c": 9.47}}, "on_the_0_K_Fermi_surface": {"electron_phonon_coupling": 0.289, "transport_coupling": {"along a": 0.302, "along c": 0.307}, "log_mean_phonon_meV": 21.3, "squared_plasma_energy_eV2": {"along a": 17.8, "along c": 30.2}}}, "PBEsol": {"resistivity_uohm_cm": {"295 K": {"along a": 18.5, "along c": 10.5, "mean": 14.7}, "373 K": {"along a": 24.1, "along c": 13.7, "mean": 19.3}, "673 K": {"along a": 45.2, "along c": 26.0, "mean": 36.2}}, "at_295_K": {"mean_free_path_nm": {"along a": 8.22, "along c": 8.67}, "current_weighted_mean_free_path_nm": {"along a": 8.79, "along c": 9.16}}, "on_the_0_K_Fermi_surface": {"electron_phonon_coupling": 0.287, "transport_coupling": {"along a": 0.298, "along c": 0.3}, "log_mean_phonon_meV": 20.7, "squared_plasma_energy_eV2": {"along a": 17.8, "along c": 31.5}}}, "RPBE": {"resistivity_uohm_cm": {"295 K": {"along a": 20.0, "along c": 11.7, "mean": 16.2}, "373 K": {"along a": 26.2, "along c": 15.3, "mean": 21.2}, "673 K": {"along a": 49.6, "along c": 29.4, "mean": 40.3}}, "at_295_K": {"mean_free_path_nm": {"along a": 8.18, "along c": 8.44}, "current_weighted_mean_free_path_nm": {"along a": 8.66, "along c": 8.91}}, "on_the_0_K_Fermi_surface": {"electron_phonon_coupling": 0.283, "transport_coupling": {"along a": 0.295, "along c": 0.298}, "log_mean_phonon_meV": 20.1, "squared_plasma_energy_eV2": {"along a": 16.2, "along c": 28.0}}}, "r²SCAN with spin–orbit coupling": {"resistivity_uohm_cm": {"295 K": {"along a": 18.6, "along c": 11.2, "mean": 15.2}, "373 K": {"along a": 24.3, "along c": 14.7, "mean": 20.0}, "673 K": {"along a": 46.4, "along c": 28.4, "mean": 38.3}}, "at_295_K": {"mean_free_path_nm": {"along a": 8.7, "along c": 8.92}, "current_weighted_mean_free_path_nm": {"along a": 9.16, "along c": 9.36}}, "on_the_0_K_Fermi_surface": {"electron_phonon_coupling": 0.289, "transport_coupling": {"along a": 0.302, "along c": 0.308}, "log_mean_phonon_meV": 21.3, "squared_plasma_energy_eV2": {"along a": 17.7, "along c": 29.8}}}}, "mean_resistivity_at_295_K": {"range_across_methods_as_percent_of_their_mean": 9.4, "over_copper's_in_the_same_functional": {"r²SCAN": 9.1, "PBEsol": 9.1, "RPBE": 8.68, "r²SCAN with spin–orbit coupling": 9.19}}, "convergence_in_r²SCAN_at_295_K": {"meshes": {"electrons": [20, 20, 20], "phonons": [4, 4, 4], "scattering": [16, 16, 16]}, "compared_with": "only a scattering mesh of half the divisions", "largest_change_of_the_resistivity_along_an_axis_percent": 0.1}, "run_times": ["r²SCAN relaxation of the crystal, with a search for lower electronic states, in the DFT code (5 atoms): 260 s on 32 vCPUs (AMD EPYC).", "PBEsol relaxation of the crystal, with a search for lower electronic states, in the DFT code (5 atoms): 158 s on 32 vCPUs (AMD EPYC).", "RPBE relaxation of the crystal, with a search for lower electronic states, in the DFT code (5 atoms): 127 s on 32 vCPUs (AMD EPYC).", "r²SCAN phonons and phonon-limited resistivity, in the DFT code, 2 runs (5 atoms): 802 to 1,314 s each on 32 vCPUs (AMD EPYC).", "PBEsol phonons and phonon-limited resistivity, in the DFT code, 2 runs (5 atoms): 542 to 581 s each on 32 vCPUs (AMD EPYC, Intel Xeon).", "RPBE phonons and phonon-limited resistivity, in the DFT code, 2 runs (5 atoms): 718 to 754 s each on 32 vCPUs (AMD EPYC).", "r²SCAN with spin–orbit coupling phonons and phonon-limited resistivity, in the DFT code, 2 runs (5 atoms): 353 to 373 s each on one H100."]}